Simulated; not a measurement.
{"formula": "KNaPb2F6", "space_group": "P2_1/c", "property": "orbital make-up of the electronic states", "method": {"name": "r²SCAN, with Löwdin's projections of the states", "program": "our DFT code", "known_error": "In our tests on 61 crystals, our DFT code and VASP agreed within 0.05 eV on a centre and 1 point on a share nine times in ten, but another choice of orbitals often changes a share by 10 to 60% of itself, and typically moves a centre by 0.1 eV, or by 0.3 for an early metal's d and 0.7 for a metal's p."}, "notes": ["Our DFT code projects the states on free atoms' orbitals, made orthogonal by Löwdin's method, and our own script averages over energy, so counts and shares are approximate.", "A shell's centre is the mean energy of the middle 80% of its filled states, over all its element's atoms, and its marks are the means around their 10% and 90% points. Its count includes its share of the bonds, so a formally empty shell has one too.", "What a shell has below the lowest energy that is counted, as in the 2s bands of N, O and F, is left out, so its count can be short.", "Energies are from the valence-band top, and states are counted down to −12 eV, or −17 for K 3p and Pb 6s. A shell may have gaps between its marks, so its centre is a mean and needn't be a level. Weight in a distant band can pull a mark far out, and the centre too.", "The shares of the highest filled and the lowest empty state are means over any states that are degenerate with them. Those within 0.3 eV can differ, since a flatter band nearby can outweigh that state.", "The rest of the states lies in shells that aren't named, such as most elements' outer s, or in no orbital, as between the atoms. Most metals' empty p shells aren't projected on, so their neighbours' counts and shares take in part of that weight.", "These states are calculated without spin–orbit coupling, which would split Pb 6p.", "The remaining notes are on the crystal's structure and ground state.", "Without spin–orbit coupling, the gap in r²SCAN of a halide of Tl or Pb is typically about 10% too narrow.", "With spin–orbit coupling a gap in r²SCAN is usually too narrow, so it needn't be nearer the real one than the gap without."], "values": {"filled_shells": {"K 3p": {"electrons_per_atom": 6.0, "centre_eV": -11.4, "lower_mark_eV": -11.5, "upper_mark_eV": -11.3}, "Pb 6s": {"electrons_per_atom": 1.8, "centre_eV": -4.99, "lower_mark_eV": -7.0, "upper_mark_eV": -0.5}, "Pb 6p": {"electrons_per_atom": 0.7, "centre_eV": -3.36, "lower_mark_eV": -4.0, "upper_mark_eV": -1.5}, "F 2p": {"electrons_per_atom": 5.7, "centre_eV": -2.77, "lower_mark_eV": -4.2, "upper_mark_eV": -1.7}}, "shares_within_0.3_eV_of_the_valence_band_top_percent": {"F 2p": 62, "Pb 6s": 33, "Pb 6p": 4, "the rest": 1}, "shares_within_0.3_eV_of_the_conduction_band_bottom_percent": {"Pb 6p": 67, "F 2p": 11, "Pb 6s": 1, "the rest": 21}, "shares_of_the_highest_filled_state_percent": {"F 2p": 61, "Pb 6s": 34, "Pb 6p": 4, "the rest": 1}, "shares_of_the_lowest_empty_state_percent": {"Pb 6p": 65, "F 2p": 11, "Pb 6s": 1, "the rest": 24}}, "structure": {"cell": {"a": 6.038, "b": 6.722, "c": 10.419, "beta": 124.82}, "sites": [["K", "2a", 0, 0, 0], ["Na", "2d", 0.5, 0, 0.5], ["Pb", "4e", 0.2164, 0.0514, 0.7259], ["F", "4e", 0.138, 0.1434, 0.4815], ["F", "4e", 0.1774, 0.7452, 0.375], ["F", "4e", 0.4264, 0.1136, 0.2732]], "relaxed_in": "r²SCAN", "starting_structure": "a calculated one from the Alexandria database"}, "ground_state": {"method": "r²SCAN", "program": "our DFT code", "energy_above_hull_meV_per_atom": 29, "magnetic_order": "none"}, "notes_on_the_results": {"notes": ["The highest energy at which K 3p holds most of the states is −11.29 eV, and the next band begins 4.10 eV above that."]}, "run_times": {"this_property": ["Our DFT code, r²SCAN single point with density of states (20 atoms, 48 k-points, 567-point k-mesh for the density of states): 66 s on 16 vCPUs (Intel Xeon)."]}}